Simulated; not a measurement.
{"series": "Ions by the loss of Br from AsHₙBr, in the gas", "what_changes": "the number of H ligands, n", "about": "These values are gathered from the members' own records, and the series may have further members that aren't given here. A pair of members is compared in the methods that have both. The methods disagree on it if two put it in opposite orders, each by more than any stated margin, and it's otherwise too close to tell if one is within that margin. Signs are counted likewise. A percentage is null where the mean size is within the margin. Agreement between methods doesn't show that they're right.", "quantities": [{"quantity": "the threshold at 0 K of dissociative attachment, with the electron on what is lost, in eV", "methods_and_checks": ["A threshold is the least energy that an electron has to bring for the parts at rest, with no barrier or resonance calculated, and a negative one means that the step gives out energy. Single points in PySCF, in a triple-zeta basis with diffuse functions (quadruple zeta for CCSD(T)), on ωB97X-D3(BJ) structures, with a shared spin–orbit shift and, unless the value is vertical, zero-point energy. A member may never have been made. Each ion has the lowest form that any start reached. Other isomers weren't searched for, and may lie lower. Thresholds of attachment aren't checked against measurements."], "members": [{"member": "e⁻ + AsBr → As + Br⁻", "ωB97M-V": -0.66, "PBE0-D3(BJ)": -0.52, "r²SCAN-D4": -0.51, "B2GP-PLYP-D3(BJ)": -0.64, "CCSD(T)": -0.81}, {"member": "e⁻ + AsHBr → AsH + Br⁻", "ωB97M-V": -0.68, "PBE0-D3(BJ)": -0.57, "r²SCAN-D4": -0.61, "B2GP-PLYP-D3(BJ)": -0.66, "CCSD(T)": -0.77}, {"member": "e⁻ + AsH2Br → AsH2 + Br⁻", "ωB97M-V": -0.71, "PBE0-D3(BJ)": -0.62, "r²SCAN-D4": -0.7, "B2GP-PLYP-D3(BJ)": -0.67, "CCSD(T)": -0.73}], "agreement": {"margin": 0.05, "all methods": {"on_each_member's_sign": {"agree": 3, "disagree": 0}, "on_each_pair's_order": {"agree": 0, "disagree": 1, "too_close_to_tell": 2}}, "PBE0-D3(BJ) against ωB97M-V": {"on_each_member's_sign": {"agree": 3, "disagree": 0}, "on_each_pair's_order": {"agree": 0, "disagree": 0, "too_close_to_tell": 3}, "mean_difference": 0.113, "mean_absolute_difference_as_percent_of_the_mean_size": 16.6, "mean_absolute_difference_in_changes_between_members_as_percent_of_their_mean_size": null}, "r²SCAN-D4 against ωB97M-V": {"on_each_member's_sign": {"agree": 3, "disagree": 0}, "on_each_pair's_order": {"agree": 0, "disagree": 0, "too_close_to_tell": 3}, "mean_difference": 0.0767, "mean_absolute_difference_as_percent_of_the_mean_size": 11.2, "mean_absolute_difference_in_changes_between_members_as_percent_of_their_mean_size": null}, "B2GP-PLYP-D3(BJ) against ωB97M-V": {"on_each_member's_sign": {"agree": 3, "disagree": 0}, "on_each_pair's_order": {"agree": 0, "disagree": 0, "too_close_to_tell": 3}, "mean_difference": 0.0267, "mean_absolute_difference_as_percent_of_the_mean_size": 3.9, "mean_absolute_difference_in_changes_between_members_as_percent_of_their_mean_size": null}, "CCSD(T) against ωB97M-V": {"on_each_member's_sign": {"agree": 3, "disagree": 0}, "on_each_pair's_order": {"agree": 0, "disagree": 0, "too_close_to_tell": 3}, "mean_difference": -0.0867, "mean_absolute_difference_as_percent_of_the_mean_size": 12.7, "mean_absolute_difference_in_changes_between_members_as_percent_of_their_mean_size": null}}}, {"quantity": "the threshold at 0 K of dissociative ionisation, in eV", "methods_and_checks": ["A threshold is the least energy that an electron has to bring for the parts at rest, with no barrier or resonance calculated, and a negative one means that the step gives out energy. Single points in PySCF, in a triple-zeta basis with diffuse functions (quadruple zeta for CCSD(T)), on ωB97X-D3(BJ) structures, with a shared spin–orbit shift and, unless the value is vertical, zero-point energy. A member may never have been made. Each ion has the lowest form that any start reached. Other isomers weren't searched for, and may lie lower. The check that follows covers only the members that are marked as within it. On 16 measured thresholds of dissociative ionisation (of halomethanes, three hydrides and three carbonyls), ωB97M-V is off by a mean of 0.25 eV (2.1%), which passes the limit of 3% that was set beforehand, as do its trends."], "members": [{"member": "e⁻ + AsBr → As⁺ + Br + 2 e⁻", "note": "One determinant may give only part of the spin–orbit lowering of the free As⁺, so thresholds that produce it may be too high.", "ωB97M-V": 12.18, "PBE0-D3(BJ)": 12.56, "r²SCAN-D4": 12.78, "B2GP-PLYP-D3(BJ)": 12.27, "CCSD(T)": 12.25}, {"member": "e⁻ + AsHBr → AsH⁺ + Br + 2 e⁻", "ωB97M-V": 11.98, "PBE0-D3(BJ)": 12.32, "r²SCAN-D4": 12.51, "B2GP-PLYP-D3(BJ)": 12.06, "CCSD(T)": 12.04}, {"member": "e⁻ + AsH2Br → AsH2⁺ + Br + 2 e⁻", "ωB97M-V": 11.83, "PBE0-D3(BJ)": 12.13, "r²SCAN-D4": 12.29, "B2GP-PLYP-D3(BJ)": 11.91, "CCSD(T)": 11.88}], "agreement": {"margin": 0.05, "all methods": {"on_each_member's_sign": {"agree": 3, "disagree": 0}, "on_each_pair's_order": {"agree": 3, "disagree": 0}}, "PBE0-D3(BJ) against ωB97M-V": {"on_each_member's_sign": {"agree": 3, "disagree": 0}, "on_each_pair's_order": {"agree": 3, "disagree": 0}, "mean_difference": 0.34, "mean_absolute_difference_as_percent_of_the_mean_size": 2.8, "mean_absolute_difference_in_changes_between_members_as_percent_of_their_mean_size": 22.9}, "r²SCAN-D4 against ωB97M-V": {"on_each_member's_sign": {"agree": 3, "disagree": 0}, "on_each_pair's_order": {"agree": 3, "disagree": 0}, "mean_difference": 0.53, "mean_absolute_difference_as_percent_of_the_mean_size": 4.4, "mean_absolute_difference_in_changes_between_members_as_percent_of_their_mean_size": 40.0}, "B2GP-PLYP-D3(BJ) against ωB97M-V": {"on_each_member's_sign": {"agree": 3, "disagree": 0}, "on_each_pair's_order": {"agree": 3, "disagree": 0}, "mean_difference": 0.0833, "mean_absolute_difference_as_percent_of_the_mean_size": 0.7, "mean_absolute_difference_in_changes_between_members_as_percent_of_their_mean_size": 2.9}, "CCSD(T) against ωB97M-V": {"on_each_member's_sign": {"agree": 3, "disagree": 0}, "on_each_pair's_order": {"agree": 3, "disagree": 0}, "mean_difference": 0.06, "mean_absolute_difference_as_percent_of_the_mean_size": 0.5, "mean_absolute_difference_in_changes_between_members_as_percent_of_their_mean_size": 5.7}}}, {"quantity": "the threshold at 0 K of dissociative attachment, with the electron on what remains, in eV", "methods_and_checks": ["A threshold is the least energy that an electron has to bring for the parts at rest, with no barrier or resonance calculated, and a negative one means that the step gives out energy. Single points in PySCF, in a triple-zeta basis with diffuse functions (quadruple zeta for CCSD(T)), on ωB97X-D3(BJ) structures, with a shared spin–orbit shift and, unless the value is vertical, zero-point energy. A member may never have been made. Each ion has the lowest form that any start reached. Other isomers weren't searched for, and may lie lower. Thresholds of attachment aren't checked against measurements."], "members": [{"member": "e⁻ + AsBr → As⁻ + Br", "ωB97M-V": 1.77, "PBE0-D3(BJ)": 1.95, "r²SCAN-D4": 1.96, "B2GP-PLYP-D3(BJ)": 1.88, "CCSD(T)": 1.74}, {"member": "e⁻ + AsHBr → AsH⁻ + Br", "ωB97M-V": 1.5, "PBE0-D3(BJ)": 1.66, "r²SCAN-D4": 1.66, "B2GP-PLYP-D3(BJ)": 1.6, "CCSD(T)": 1.47}, {"member": "e⁻ + AsH2Br → AsH2⁻ + Br", "ωB97M-V": 1.33, "PBE0-D3(BJ)": 1.48, "r²SCAN-D4": 1.46, "B2GP-PLYP-D3(BJ)": 1.43, "CCSD(T)": 1.31}], "agreement": {"margin": 0.05, "all methods": {"on_each_member's_sign": {"agree": 3, "disagree": 0}, "on_each_pair's_order": {"agree": 3, "disagree": 0}}, "PBE0-D3(BJ) against ωB97M-V": {"on_each_member's_sign": {"agree": 3, "disagree": 0}, "on_each_pair's_order": {"agree": 3, "disagree": 0}, "mean_difference": 0.163, "mean_absolute_difference_as_percent_of_the_mean_size": 10.7, "mean_absolute_difference_in_changes_between_members_as_percent_of_their_mean_size": 6.8}, "r²SCAN-D4 against ωB97M-V": {"on_each_member's_sign": {"agree": 3, "disagree": 0}, "on_each_pair's_order": {"agree": 3, "disagree": 0}, "mean_difference": 0.16, "mean_absolute_difference_as_percent_of_the_mean_size": 10.4, "mean_absolute_difference_in_changes_between_members_as_percent_of_their_mean_size": 13.6}, "B2GP-PLYP-D3(BJ) against ωB97M-V": {"on_each_member's_sign": {"agree": 3, "disagree": 0}, "on_each_pair's_order": {"agree": 3, "disagree": 0}, "mean_difference": 0.103, "mean_absolute_difference_as_percent_of_the_mean_size": 6.7, "mean_absolute_difference_in_changes_between_members_as_percent_of_their_mean_size": 2.3}, "CCSD(T) against ωB97M-V": {"on_each_member's_sign": {"agree": 3, "disagree": 0}, "on_each_pair's_order": {"agree": 3, "disagree": 0}, "mean_difference": -0.0267, "mean_absolute_difference_as_percent_of_the_mean_size": 1.7, "mean_absolute_difference_in_changes_between_members_as_percent_of_their_mean_size": 2.3}}}]}